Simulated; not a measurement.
{"formula": "BaPt2AlSn", "space_group": "P2_1/m", "property": "optical response and colour of a metal", "method": {"name": "r²SCAN", "program": "dft", "known_error": "In our tests on 21 metals, its reflectance near 633 nm missed the measured one by 4 percentage points in the median, but by 19 to 28 in copper, TiN and AuAl₂, and in an earlier test by 38 in VN."}, "notes": ["The spectrum is that of independent particles, without local fields or spin–orbit coupling. The free electrons' damping isn't calculated, but taken as 0.1 eV. The transitions between bands are smeared by 0.1 eV, and their lifetimes, which would smooth peaks and dips, are left out.", "A reflectance is a flat surface's at normal incidence, and the colour is that of its mirror reflection in daylight. They and ε are means over polarisations. The film is free-standing and has that mean ε, and the sunlight is AM1.5G. The sphere is far smaller than the wavelength, and a value for a range is a mean over photon energy.", "The lowest plasmon is taken as the first energy at which ε₁ rises through zero with an ε₂ under 2, or under 5 if that zero is sharp. The strongest peak of energy loss can lie far higher. Over 8 eV ε₁ often grazes zero, so the plasmon can be many eV wide, and another zero could have counted. Its energy hasn't been tested against measurement."], "values": {"unscreened_plasma_energy_of_free_electrons_eV": 3.96, "least_unscreened_plasma_energy_over_polarisations_eV": 3.33, "polarisation_of_plasmon_and_onset": "in the direction in which the crystal conducts best", "lowest_plasmon_eV": 11.91, "interband_onset_eV": null, "reflectance_percent": {"450 nm": 43, "550 nm": 57, "633 nm": 60, "650 nm": 61}, "permittivity_at_633_nm": {"ε1": -6.0, "ε2": 14}, "interband_ε2": {"0.5 eV": 73, "0.75 eV": 46, "1 eV": 32, "1.25 eV": 27, "1.5 eV": 21, "2 eV": 13, "3 eV": 8.5, "5 eV": 6.5}, "plasmonic_quality_−ε1/ε2_at_633_nm": 0.44, "colour_CIELAB": {"L*": 80, "a*": -3, "b*": 12, "C*": 13}, "sunlight_absorbed_by_an_opaque_piece_percent": 38, "daylight_through_a_10_nm_film_percent": 35, "width_of_hyperbolic_range_eV": 0.0, "absorption_of_a_small_sphere_in_water_um2_per_um3": {"400 to 700 nm": 27, "700 to 1350 nm": 5.5}, "mean_interband_ε2_from_800_to_2500_nm": 37}, "structure": {"cell": {"a": 4.704, "b": 4.573, "c": 10.649, "beta": 91.74}, "sites": [["Ba", "2e", 0.2328, 0.25, 0.2528], ["Pt", "2e", 0.2631, 0.25, 0.6085], ["Pt", "2e", 0.8052, 0.25, 0.0014], ["Al", "2e", 0.7553, 0.25, 0.5005], ["Sn", "2e", 0.2954, 0.25, 0.8764]], "relaxed_in": "r²SCAN", "starting_structure": "a guess, made by putting other elements into a known structure and scaling its cell"}, "ground_state": {"method": "r²SCAN", "program": "dft", "energy_above_hull_meV_per_atom": 137, "magnetic_order": "none"}, "notes_on_the_results": {"notes": ["The free electrons' plasma energy is 3.96 eV (4.6 along b, 3.8 at 8° from a and 3.3 nearly perpendicular to the ab plane). The plasmon is given for light polarised in the direction in which the crystal conducts best. That polarisation's ε₁ first rises through zero at 4.21 eV, but with an ε₂ of 5.3 that is too damped to count as a plasmon. The lowest zero that is sharp, or has little loss, is the plasmon at 11.91 eV.", "For light polarised in the direction in which the crystal conducts best, the ε₂ of the transitions between bands is already over 1 at 0.3 eV, the lowest energy that is looked at, so no onset is given. A clear window, in which it stays under 1 just above the plasmon, is looked for only where the plasmon lies under 5 eV.", "At 633 nm, depending on the polarisation, the reflectance runs from 56 to 65%, a contrast of 9 points.", "Between 0.5 and 5 eV, a small sphere of it in water absorbs with its most prominent peak at 2.64 eV, where its cross-section for each volume is 41 μm² per μm³ and ε is −2.6 + 3.9i for the polarisation that absorbs most. By 5 eV that cross-section has risen further, to 62. The sphere's plasmon needs ε₁ near −3.5 and a small ε₂.", "From 2.80 eV to 5.65 eV, ε₁ is negative for one polarisation and positive for another, and that is the widest of several such stretches. But to count as hyperbolic it has to be larger in size than ε₂ in both, and no such range is 0.05 eV wide. Within that stretch it comes nearest at 3.47 eV, where ε is −2.7 + 8.1i perpendicular to the bc plane and 1.7 + 4.9i along c."]}, "run_times": {"this_property": ["r²SCAN single point with independent-particle optics (10 atoms, 252 k-points, 126-point k-mesh for the optics, 162 bands, k·p interpolation between the k-points): 2.3 min on 4 vCPUs (AMD EPYC)."]}}